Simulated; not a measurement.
{"defect": "a dangling bond on N, backed by three Ga", "passivant": "OH", "place": "1.0 Å into the GaN from interface 2, the N face, (000-1), of GaN under Si₃N₄", "stack": "Si₃N₄ on the polar faces of GaN", "series": ["one dangling bond's passivants (at H174, a dangling bond on N, backed by three Ga) in a stack of Si₃N₄ on the polar faces of GaN, by the passivant", "OH on the dangling bonds in a stack of Si₃N₄ on the polar faces of GaN", "OH, at the dangling bond that H174 leaves in a stack of Si₃N₄ on the polar faces of Al₀.₂₅Ga₀.₇₅N, and in stacks of the same bonding, by the channel's share of Al"], "model": "The clean cell has 292 atoms and is 11.5 × 11.5 Å in the plane. It repeats 12 Å of GaN and 11 Å of amorphous Si₃N₄, with no vacuum. In the plane the GaN has r²SCAN's lattice constant (a = 3.184 Å). The film is one small network of about 3.0 g/cm³, which stands in for the glass. 10% of its atoms are H, which its band edges and permittivity leave out. Interface 1 has 13 Ga–N bonds to the film. Interface 2 has seven N–Si bonds to the film, with three threefold N atoms left unbonded to it. Both faces' bonding was chosen by counting electrons, to fill every bond and to offset the crystal's polarisation. In r²SCAN the highest filled level, which lies mostly on N in the film, is 0.4 eV over the channel's valence edge. The cell has one twofold N atom, five fourfold N atoms and one fivefold Si atom. The cell is one of 48 networks that were annealed by switching bonds under a model of springs, with 21 H atoms on chosen sorts of site. The learned potential PET-MAD relaxed the lowest, and r²SCAN chose among eight for a low energy, a clean gap, a small field in the channel and a usual density. The cell was aged until 47 anneals and pushes with PET-MAD proposed nothing that r²SCAN put 0.01 eV lower. r²SCAN then relaxed its atoms and its period. A real interface has many local structures, and this is only one.", "method": "Plane-wave PAW DFT in our DFT code, with waves that fade out about a cutoff of 510 eV and end at 561, the one k-point (¼, ¼, ¼) and 0.01 eV of Gaussian smearing. The meta-GGA r²SCAN and the screened hybrid HSE06 each relaxed all the atoms, at a fixed lattice. The learned potential PET-MAD, which knows no charge, relaxed 12 starts of the bare defect and 96 with the passivant, and proposed their forms. Rough neutral single points, and then the relaxed states' orbitals, suggested which charges could be stable with the Fermi level between about 0.0 and 4.7 eV on HSE06's scale below. No charge past ±4 was tried, nor past ±2 in a cell that differs from the clean one only by an O atom or an added H. r²SCAN relaxed the likeliest forms, and any that were built by rule, with the charge +1, 0 or −1 when bare and +2, +1 or 0 with the passivant. In each charge that the passivated one held, it also relaxed any new form among the lowest two that another learned potential found from those forms and 32 or more distortions. For the passivated defect that search had two rounds, whose starts and forms are counted together, repeats included. The second had more and other distortions, and handed up to twice as many forms to r²SCAN. HSE06 relaxed the lowest of them, and further starts. Each charge's lowest state was then solved again with a free spin and a search for lower electronic states. A charge counts only if it stays at the defect, and its periodic images are removed by this study's own solution of Komsa and Pasquarello's model for layered dielectrics. The single points are only of the charges that HSE06 holds. So small a cell can't show a shallow level. A layer's band edges are calculated apart, in the same functional on a k-mesh, and lined up by the potential at its inner atoms. They are the bulk material's, and lack a thin layer's confinement, though a monolayer's are those of the lone sheet. A crystal's have r²SCAN's shift from spin–orbit coupling, which nothing else has, and a glass's lie in the tails of its bands. No energy has vibrations or temperature.", "known_errors": "Against 10 measured activation energies of H₂'s reaction with dangling bonds and of the H's loss, with zero-point terms, HSE06 was 0.35 eV off on average (16% of their size). That missed our marks, but beat predicting no change between like cases. The others' mean misses were: HISS 0.36 eV (17%), r²SCAN 0.39 eV (18%). At the Si and Ge of a channel, its barriers counted from H₂ in the gas were on average 0.33 eV too low (21%), and its energies to free an H atom 0.48 eV too high (18%). Some of the measured barriers count from H₂ dissolved in the oxide, which could move that first error by 0.1 eV (6%) either way. Those are all in Si, SiGe, SiC or SiO₂, and no other material's, passivant's or step's energy was checked. r²SCAN's anharmonic X–H stretches were on average 2.6% from 12 measured ones, some of them on free surfaces. That failed our check, as it did no better between like cases than predicting no change. Against 10 measured levels of dangling bonds at Si and SiC under SiO₂, HSE06 was 0.58 eV off on average (28% of the gap). That failed our check, as it did no better between like cases than predicting no change. On Si its +1/0 levels were on average 0.31 eV too low (28%), and its 0/−1 levels 0.13 eV too high (12%). On SiC those of a C adatom over a second-layer C, which may not be the measured centre, were 2.01 eV too high (62%). On the hollow site, which was tried afterwards, its +1/0 level was 0.43 eV too low (13%), and its 0/−1 level 0.92 eV too high (28%). Against 46 measured levels of main-group defects in bulk crystals, placed in the middle of such stacks' channels, HSE06 gave a value for 43, and was 0.13 eV off on average (7% of the gap). That missed our marks, but beat predicting no change between like cases. Against 24 measured levels of transition metals placed likewise, HSE06 was 0.18 eV off on average (13% of the gap). That passed our check. Against 9 measured levels in insulators, which are less surely assigned, HSE06 gave a value for 7, and was 0.54 eV off on average (8% of the insulator's calculated gap), mostly too low. That missed our marks, but beat predicting no change between like cases. Against 36 measured valence offsets at insulators, HSE06 was 0.73 eV off on average (36% of their size), mostly too low. That missed our marks, but beat predicting no change between like cases. HSE06's isotropic hyperfine couplings were a median of 22% from 9 measured ones. That missed our marks, but beat predicting no change between like cases. This stack's HSE06 barrier for holes from amorphous Si₃N₄ into GaN, at its (0001) face, is 0.10 eV (23%) over the median of 4 laboratories' measurements, which span 1.6 eV. This stack's HSE06 barrier for holes from GaN into amorphous Si₃N₄, at its (000-1) face, is 0.51 eV (11% of the latter layer's calculated gap) under the median of 2 laboratories' measurements. At the nitride's K centre (a dangling bond on Si with three N behind it), HSE06 had the neutral's spin on that Si, as measured, at 6 of 6 sites, and the measured negative U at 2 of 6 sites (with no value at 1). The mean of its two levels was 1.22 eV too low (27% of the gap). This is no independent check. A 4×4 k-mesh moved r²SCAN's formation energies of seven defects by up to 0.03 eV (about 1%) in a stack on Si that is 12 Å wide, and a Si vacancy's by 0.18 eV (about 5%) in one of 11 Å. The search for forms had one round unless the method says two, and it can miss a lower one, above all in a glass. After one round, a harder search put some charge over 0.1 eV lower in r²SCAN in 18 of 70 random defects, by 0.55 eV on average (19% of those formation energies) and up to 1.3. After two, a third round did so in 8 of 50 others, by 0.47 eV on average (23% of those formation energies) and up to 1.0. A state with fewer than two unpaired electrons had our DFT code's light search for lower electronic states, and its standard one lowered none of 180 such states. In 139 defects, VASP's r²SCAN levels on the same structures differed by 0.02 eV on average (0.8% of the first layer's HSE06 gap). In 73 cases drawn at random, a wider search from another seed found a passivated form over 0.1 eV lower in r²SCAN for 21, by up to 3.44 eV (74% of its binding energy). In 69 cases, VASP's r²SCAN binding energy on the same structures differed by 0.03 eV on average (0.5%).", "notes": ["The stack was built round an H atom at this site, so a larger passivant may have less room than one that was there as the insulator grew.", "In each charge the search preferred forms in which the passivant stays as a cap on that atom. One with other bonds can be lower.", "In HSE06 the valence band of amorphous Si₃N₄ reaches into the gap of GaN, to 0.28 eV, so a level or a Fermi level under that lies in that band.", "With the passivant: In r²SCAN charge 0 lies 0.57 eV lower, by its relaxation alone, once the defect has moved to a site nearby, which isn't counted here.", "With the passivant: The defect may have further levels in its own layer's wider gap, since a charge whose orbital lies in the bands of GaN can't be kept on it here.", "With the passivant: A level within about 1 eV of an edge of amorphous Si₃N₄ may be that of a carrier which the glass traps by itself, beside the defect.", "With the passivant: In charge +1 it lies 0.1 Å into the amorphous Si₃N₄ from interface 2, the N face, (000-1), of GaN under Si₃N₄.", "With the passivant: In charge 0 it lies 0.0 Å into the amorphous Si₃N₄ from interface 2, the N face, (000-1), of GaN under Si₃N₄."], "conventions": "Edges, levels and orbitals count from each functional's own valence edge of GaN, where that layer comes nearest to the bare defect. A built-in field makes that edge vary with depth, which moves any energy that changes the charge. A binding energy is what it takes to remove the passivant, and a reaction energy is negative where passivation gives energy off. An energy at an edge or at mid-gap has the Fermi level there in GaN, and each defect in its lowest held charge. Atoms keep their numbers in the clean stack, added ones follow those, and z runs across the layers. Each near atom is at its periodic image nearest the defect, so a bond may cross the cell's edge. An IAO charge is an atom's charge in our DFT code's intrinsic atomic orbitals.", "band_edges_eV": {"HSE06": {"GaN": {"valence": 0.0, "conduction": 3.21}, "amorphous Si₃N₄": {"valence": 0.28, "conduction": 4.72}}, "HISS": {"GaN": {"valence": 0.0, "conduction": 4.06}, "amorphous Si₃N₄": {"valence": 0.21, "conduction": 5.49}}, "TASK": {"GaN": {"valence": 0.0, "conduction": 3.11}, "amorphous Si₃N₄": {"valence": 0.36, "conduction": 4.87}}, "r²SCAN": {"GaN": {"valence": 0.0, "conduction": 2.36}, "amorphous Si₃N₄": {"valence": 0.37, "conduction": 3.92}}, "G₀W₀ from HSE06, in the bulk crystal, on HSE06's scale, with no like correction to the defect's levels": {"known_error": "G₀W₀'s edges aren't shown to be better than the hybrids'. It has no vertex terms or vibrations, its gap of Si is 1.41 eV, or 26% over the 1.12 measured at room temperature, and a start from r²SCAN made seven crystals' gaps 6 to 15% narrower.", "GaN": {"valence": -0.8, "conduction": 3.11}}}, "binding_energy_eV": {"against a free OH radical": {"with both in charge 0": {"HSE06": 2.02, "HISS": 1.99, "r²SCAN": 1.99}, "at the valence edge": {"HSE06": 2.42, "HISS": 2.76, "r²SCAN": 1.99}, "at mid-gap": {"HSE06": 1.8, "HISS": 1.75, "r²SCAN": 1.72}, "at the conduction edge": {"HSE06": 0.19, "HISS": -0.28, "r²SCAN": 0.54}}}, "reaction_energy_at_mid-gap_eV": {"exchanging atoms with O₂ molecules and H₂ molecules": {"HSE06": -1.41, "HISS": -1.52, "r²SCAN": -1.27}, "from H₂O, giving off 1/2 H₂": {"HSE06": 1.21, "HISS": 1.24, "r²SCAN": 1.21}}, "effect on the gap of GaN": {"bare, it has a deep level in the gap; with the passivant, it has a deep level in the gap": ["HSE06", "HISS"], "bare, it has a deep level in the gap; with the passivant, it is neutral across the gap": ["TASK", "r²SCAN"]}, "lowest_held_charges_as_the_Fermi_level_rises_through_that_gap": {"bare": {"HSE06": ["0", "−1"], "HISS": ["0", "−1"], "TASK": ["0", "−1"], "r²SCAN": ["0", "−1"]}, "passivated": {"HSE06": ["+1", "0"], "HISS": ["+1", "0"], "TASK": ["0"], "r²SCAN": ["0"]}}, "charge_transition_levels_eV": {"bare": {"0/−1": {"HSE06": 1.38, "HISS": 1.78, "TASK": 0.91, "r²SCAN": 0.92}}, "passivated": {"+1/0": {"HSE06": 0.4, "HISS": 0.77, "TASK": -0.14, "r²SCAN": -0.09}}}, "agreement_of_the_functionals": {"spread_of_the_binding_energy_at_mid-gap": "0.08 eV, or 4% of HSE06's binding energy", "all_give_the_reaction_with_the_elements_one_sign": true}, "bare_at_mid-gap_in_HSE06": [{"charge": "−1", "net_spin_moment_mu_B": 0, "atoms": [{"atom": "N13", "bonds_angstrom": {"Ga26": 1.841, "Ga27": 1.842, "Ga29": 1.852}, "bond_angles_degrees": [111.8, 113.3, 115.3], "iao_charge": -0.93, "iao_charge_in_the_clean_stack": -0.83}], "largest_move_of_a_host_atom_angstrom": {"within 5 Å": 0.16, "beyond": 0.1}, "localised_orbitals": [{"eV": 0.96, "spin": "both", "filling": 1.0, "share_on_the_near_atoms": 0.86, "largest_shares": {"N13": 0.51, "N173": 0.12}}], "included_correction_for_periodic_images_eV": 0.11}], "passivated_in_HSE06": [{"charge": "+1", "net_spin_moment_mu_B": 1, "atoms": [{"atom": "O293", "bonds_angstrom": {"H294": 0.98, "N13": 1.454}, "bond_angles_degrees": [110.1], "iao_charge": -0.41}, {"atom": "H294", "bonds_angstrom": {"O293": 0.98}, "iao_charge": 0.37}, {"atom": "N13", "bonds_angstrom": {"O293": 1.454, "Ga27": 1.957, "Ga26": 1.974, "Ga29": 2.021}, "bond_angles_degrees": [97.9, 108.4, 109.5, 111.3, 111.8, 117.5], "iao_charge": -0.47, "iao_charge_in_the_clean_stack": -0.83}, {"atom": "N173", "bonds_angstrom": {"Si204": 1.792, "Si230": 1.805}, "bond_angles_degrees": [134.7], "iao_charge": -0.78, "iao_charge_in_the_clean_stack": -1.19}], "new_bonds_angstrom": {"N13–O293": 1.45, "O293–H294": 0.98}, "largest_move_of_a_host_atom_angstrom": {"within 5 Å": 0.37, "beyond": 0.2}, "hirshfeld_spins": {"N173": 0.73}, "hyperfine_couplings_MHz": [{"atom": "N173", "isotope": "N-14", "isotropic": 31.0, "principal_values": [-8.5, -7.9, 109.4]}, {"atom": "O293", "isotope": "O-17", "isotropic": -77.5, "principal_values": [-96.3, -68.5, -67.8]}, {"atom": "Si204", "isotope": "Si-29", "isotropic": 29.4, "principal_values": [26.9, 30.1, 31.2]}, {"atom": "Si230", "isotope": "Si-29", "isotropic": 28.0, "principal_values": [27.0, 28.1, 29.0]}], "localised_orbitals": [{"eV": 1.81, "spin": "down", "filling": 0.0, "share_on_the_near_atoms": 0.77, "largest_shares": {"N173": 0.64}}], "included_correction_for_periodic_images_eV": 0.11}, {"charge": "0", "net_spin_moment_mu_B": 0, "atoms": [{"atom": "O293", "bonds_angstrom": {"H294": 1.056, "N13": 1.441}, "bond_angles_degrees": [104.7], "iao_charge": -0.51}, {"atom": "H294", "bonds_angstrom": {"O293": 1.056, "N173": 1.438}, "bond_angles_degrees": [160.3], "iao_charge": 0.34}, {"atom": "N13", "bonds_angstrom": {"O293": 1.441, "Ga27": 1.931, "Ga26": 1.933, "Ga29": 1.968}, "bond_angles_degrees": [93.1, 97.5, 113.1, 113.5, 114.3, 123.2], "iao_charge": -0.49, "iao_charge_in_the_clean_stack": -0.83}], "new_bonds_angstrom": {"N13–O293": 1.44, "N173–H294": 1.44, "O293–H294": 1.06}, "largest_move_of_a_host_atom_angstrom": {"within 5 Å": 0.17, "beyond": 0.04}, "included_correction_for_periodic_images_eV": 0.0, "near_atoms_angstrom": {"O293": [-0.3, -0.32, -0.28], "H294": [0.0, 0.58, -0.75], "N13": [0.3, -0.27, 1.03], "Ga27": [-0.97, 1.03, 1.68], "N173": [0.67, 1.48, -1.65], "Ga29": [2.18, 0.23, 1.33], "Ga26": [-0.1, -2.08, 1.56], "H163": [-2.59, 0.52, -0.02], "Si230": [1.12, 0.01, -2.43], "H161": [-0.75, 2.67, 0.06], "N246": [1.97, -1.33, -1.55], "N11": [-2.69, 0.49, 0.99], "H168": [-2.27, -1.29, -1.36], "N14": [-0.53, 2.78, 1.04], "H162": [2.54, 2.05, -0.21], "N8": [-1.8, -2.62, 0.81], "Si167": [-1.84, -2.63, -0.94], "Si204": [-0.34, 2.8, -2.02], "N44": [2.15, 0.24, 3.31], "N41": [-0.06, -2.07, 3.47], "Ga58": [0.41, -0.27, 4.07]}}], "charges_tried_and_not_held_with_the_passivant": {"HSE06": {"+2": "a hole lay in the stack's own filled states, wholly or in part"}, "r²SCAN": {"+2": "a hole lay in the stack's own filled states, wholly or in part"}}, "run_times": ["r²SCAN relaxation in our DFT code, 6 runs (291 to 293 atoms): 60 to 347 s each on 16 vCPUs (AMD EPYC, AMD EPYC 9755).", "search of the defect's forms with the learned potential PET-MAD, 3 runs (291 to 293 atoms): 449 to 1,662 s each on 16 vCPUs (AMD EPYC).", "r²SCAN single point with a search for lower states in our DFT code, 4 runs (291 to 292 atoms): 124 to 2,299 s each on 16 vCPUs (AMD EPYC, Intel Xeon).", "r²SCAN rough single points on the proposed forms in our DFT code, 3 runs (291 to 293 atoms): 79 to 135 s each on 16 vCPUs (AMD EPYC 9755, Intel Xeon, Intel Xeon 6975P-C).", "HSE06 relaxation in our DFT code, 3 runs (291 to 292 atoms): 374 to 2,087 s each on 16 vCPUs (AMD EPYC, Intel Xeon).", "HSE06 single point with a search for lower states in our DFT code (292 atoms): 599 s on 32 vCPUs (AMD EPYC).", "HSE06 relaxation in our DFT code (291 atoms): 955 s on 32 vCPUs (Intel Xeon).", "HSE06 single point with a search for lower states in our DFT code, 2 runs (291 atoms): 35 to 41 s each on one H200.", "HISS single point with a search for lower states in our DFT code, 2 runs (291 atoms): 51 to 53 s each on one H200.", "HISS single point with a search for lower states in our DFT code (292 atoms): 620 s on 32 vCPUs (AMD EPYC).", "TASK single point with a search for lower states in our DFT code, 3 runs (291 to 292 atoms): 135 to 505 s each on 16 vCPUs (AMD EPYC, Intel Xeon).", "r²SCAN relaxation in our DFT code, 7 runs (293 atoms): 13 to 46 s each on one H100.", "relaxations with a learned potential, and not DFT, 4 runs (293 atoms): 7 to 13 s each on one shared H100.", "r²SCAN single point with a search for lower states in our DFT code, 2 runs (293 atoms): 13 to 16 s each on one H100.", "HSE06 relaxation in our DFT code, 3 runs (293 atoms): 25 to 56 s each on one H100.", "HSE06 single point with a search for lower states in our DFT code, 2 runs (293 atoms): 40 to 53 s each on one H100.", "HISS single point with a search for lower states in our DFT code, 2 runs (293 atoms): 53 to 90 s each on one H100.", "TASK single point with a search for lower states in our DFT code, 2 runs (293 atoms): 14 to 17 s each on one H100."]}